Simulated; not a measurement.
{"formula": "Ga8Al", "space_group": "I4/mmm", "property": "orbital make-up of the electronic states", "method": {"name": "r²SCAN, with Löwdin's projections of the states", "program": "our DFT code", "known_error": "In our tests on 61 crystals, our DFT code and VASP agreed within 0.05 eV on a centre and 1 point on a share nine times in ten, but another choice of orbitals often changes a share by 10 to 60% of itself, and typically moves a centre by 0.1 eV, or by 0.3 for an early metal's d and 0.7 for a metal's p."}, "notes": ["Our DFT code projects the states on free atoms' orbitals, made orthogonal by Löwdin's method, and our own script averages over energy, so counts and shares are approximate.", "A shell's centre is the mean energy of the middle 80% of its filled states, over all its element's atoms, and its marks are the means around their 10% and 90% points. Its count includes its share of the bonds, so a formally empty shell has one too.", "Energies are from the Fermi level, and states are counted down to −17 eV. A shell may have gaps between its marks, so its centre is a mean and needn't be a level. Weight in a distant band can pull a mark far out, and the centre too.", "Densities of states are of both spins, and are converged to about 5%, except beside narrow peaks and in dips. Those at the Fermi level are averaged over about 0.1 eV, so beside a steep edge they take in its tail.", "The rest of the states lies in shells that aren't named, such as most elements' outer s, or in no orbital, as between the atoms."], "caution": "The crystal's structure or ground state is in some doubt; see the notes after the results.", "values": {"filled_shells": {"Ga 4s": {"electrons_per_atom": 1.2, "centre_eV": -5.27, "lower_mark_eV": -10.1, "upper_mark_eV": -1.1}, "Ga 4p": {"electrons_per_atom": 1.8, "centre_eV": -4.4, "lower_mark_eV": -9.4, "upper_mark_eV": -0.7}, "Al 3p": {"electrons_per_atom": 1.8, "centre_eV": -4.55, "lower_mark_eV": -9.4, "upper_mark_eV": -0.7}}, "states_at_the_fermi_level_per_eV_per_atom": 0.36, "mean_states_per_eV_per_atom_in_ranges_from_the_fermi_level": {"−1.5 to 0 eV": 0.37, "−0.3 to 0 eV": 0.38, "0 to 0.3 eV": 0.4, "0 to 1.5 eV": 0.39}, "shares_at_the_fermi_level_percent": {"Ga 4p": 63, "Ga 4s": 24, "Al 3p": 7, "the rest": 6}, "states_at_the_fermi_level_per_eV_per_atom_of_its_element": {"Ga 4s": 0.097, "Ga 4p": 0.25, "Al 3p": 0.23}}, "structure": {"cell": {"a": 10.798, "c": 2.756}, "sites": [["Ga", "8h", 0.3352, 0.3352, 0], ["Ga", "8i", 0.3334, 0, 0], ["Al", "2a", 0, 0, 0]], "relaxed_in": "r²SCAN", "starting_structure": "a calculated one from the Alexandria database"}, "ground_state": {"method": "r²SCAN", "program": "our DFT code", "energy_above_hull_meV_per_atom": 151, "magnetic_order": "none"}, "notes_on_the_results": {"notes": ["Within 1.5 eV of the Fermi level the density of states, per eV and atom and averaged over about 0.1 eV, is highest (0.41) at +0.25 eV. Within 1.5 eV of the Fermi level it is lowest (0.35) at −1.25 eV.", "The remaining notes are on the crystal's structure and ground state.", "The crystal's relaxation moved far from the starting structure.", "Another structure of this formula, one from Alexandria in space group P-1, lies 39 meV per atom below the crystal."]}, "run_times": {"this_property": ["Our DFT code, r²SCAN single point with density of states (9 atoms, 13×13×13 k-mesh, 24×24×24 k-mesh for the density of states): 38 s on 16 vCPUs (AMD EPYC)."]}}